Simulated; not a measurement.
{"formula": "ReBr3", "space_group": "R-3m", "property": "shifts of the vibrations at Γ with pressure", "method": {"name": "harmonic modes at Γ, from force constants by displacements in r²SCAN+rVV10, in cells with 2% less and more volume, with the shape and atoms relaxed", "program": "The DFT code, with our own scripts for the modes and their slopes", "known_error": "In our tests on 14 insulators without moments, half of 62 measured slopes, all under 10 cm⁻¹ per GPa, were met within 0.4, and nine in ten within 1.1."}, "notes": ["A Grüneisen parameter is −d ln ν/d ln V, and a slope is that times the frequency over the bulk modulus, both at zero pressure and 0 K.", "Under 50 cm⁻¹ neither a Grüneisen parameter nor a slope counts as a value, since a small error in the forces can change them much.", "In our tests, two codes' Grüneisen parameters differed by up to 0.15 for lines above 170 cm⁻¹, and mostly by up to 0.4 for those from 90 to 150, and none under 90 was compared. For a line near 90 cm⁻¹ that pressure softens fast, they were −5.9 and −4.4.", "Polar modes are taken at their transverse frequencies.", "The values leave out spin–orbit coupling."], "caution": "The crystal's structure or ground state is in some doubt; see the notes after the results.", "structure": {"cell": {"a": 10.658, "c": 21.831}, "sites": [["Re", "18h", 0.076, 0.924, 0.2756], ["Br", "18h", 0.1068, 0.8932, 0.1682], ["Br", "18h", 0.1062, 0.8938, 0.3885], ["Br", "18h", 0.1594, 0.8406, 0.7221]], "relaxed_in": "r²SCAN+rVV10", "starting_structure": "a calculated one from the Materials Cloud three-dimensional crystals database, as copied in the data set Massive Atomic Diversity"}, "values": {"highest_mode_slope_cm-1_per_GPa": 2.0, "highest_mode_gruneisen_parameter": 0.09, "least_gruneisen_parameter_of_modes_from_50_cm-1": -0.2, "modes": [{"frequency_cm-1": 22, "symmetry": "A1u", "allowed_in": "neither Raman nor infrared", "gruneisen_parameter": null, "slope_cm-1_per_GPa": null, "kinetic_energy_and_motion": "Br 82%, Re 18%"}, {"frequency_cm-1": 44, "symmetry": "Eu", "allowed_in": "infrared", "gruneisen_parameter": null, "slope_cm-1_per_GPa": null, "kinetic_energy_and_motion": "Br 85%, Re 15%"}, {"frequency_cm-1": 47, "symmetry": "Eg", "allowed_in": "Raman", "gruneisen_parameter": null, "slope_cm-1_per_GPa": null, "kinetic_energy_and_motion": "Br 89%"}, {"frequency_cm-1": 59, "symmetry": "Eg", "allowed_in": "Raman", "gruneisen_parameter": 0.9, "slope_cm-1_per_GPa": 4.2, "kinetic_energy_and_motion": "Br 58%, Re 42%"}, {"frequency_cm-1": 64, "symmetry": "A1g", "allowed_in": "Raman", "gruneisen_parameter": 0.6, "slope_cm-1_per_GPa": 3.2, "kinetic_energy_and_motion": "Br 60%, Re 40%"}, {"frequency_cm-1": 64, "symmetry": "A2g", "allowed_in": "neither Raman nor infrared", "gruneisen_parameter": 2.2, "slope_cm-1_per_GPa": 10.9, "kinetic_energy_and_motion": "Br 83%, Re 17%"}, {"frequency_cm-1": 82, "symmetry": "A2g", "allowed_in": "neither Raman nor infrared", "gruneisen_parameter": 0.5, "slope_cm-1_per_GPa": 3.0, "kinetic_energy_and_motion": "Br 99%"}, {"frequency_cm-1": 90, "symmetry": "A1u", "allowed_in": "neither Raman nor infrared", "gruneisen_parameter": 0.4, "slope_cm-1_per_GPa": 3.1, "kinetic_energy_and_motion": "Br 100%"}, {"frequency_cm-1": 90, "symmetry": "Eu", "allowed_in": "infrared", "gruneisen_parameter": 0.5, "slope_cm-1_per_GPa": 3.7, "kinetic_energy_and_motion": "Br 90%"}, {"frequency_cm-1": 91, "symmetry": "Eg", "allowed_in": "Raman", "gruneisen_parameter": 0.3, "slope_cm-1_per_GPa": 2.0, "kinetic_energy_and_motion": "Br 98%"}, {"frequency_cm-1": 99, "symmetry": "Eg", "allowed_in": "Raman", "gruneisen_parameter": 0.3, "slope_cm-1_per_GPa": 2.0, "kinetic_energy_and_motion": "Br 85%"}, {"frequency_cm-1": 103, "symmetry": "Eu", "allowed_in": "infrared", "gruneisen_parameter": 0.2, "slope_cm-1_per_GPa": 1.4, "kinetic_energy_and_motion": "Br 93%"}, {"frequency_cm-1": 105, "symmetry": "A2g", "allowed_in": "neither Raman nor infrared", "gruneisen_parameter": -0.2, "slope_cm-1_per_GPa": -1.4, "kinetic_energy_and_motion": "Br 89%"}, {"frequency_cm-1": 110, "symmetry": "Eu", "allowed_in": "infrared", "gruneisen_parameter": -0.1, "slope_cm-1_per_GPa": -0.5, "kinetic_energy_and_motion": "Br 96%"}, {"frequency_cm-1": 111, "symmetry": "A1g", "allowed_in": "Raman", "gruneisen_parameter": 0.3, "slope_cm-1_per_GPa": 2.4, "kinetic_energy_and_motion": "Br 100%"}, {"frequency_cm-1": 116, "symmetry": "A2u", "allowed_in": "infrared", "gruneisen_parameter": 0.1, "slope_cm-1_per_GPa": 1.2, "kinetic_energy_and_motion": "Br 94%"}, {"frequency_cm-1": 117, "symmetry": "A2u", "allowed_in": "infrared", "gruneisen_parameter": 0.1, "slope_cm-1_per_GPa": 0.9, "kinetic_energy_and_motion": "Br 97%"}, {"frequency_cm-1": 119, "symmetry": "Eg", "allowed_in": "Raman", "gruneisen_parameter": 0.5, "slope_cm-1_per_GPa": 4.7, "kinetic_energy_and_motion": "Br 97%"}, {"frequency_cm-1": 122, "symmetry": "A1g", "allowed_in": "Raman", "gruneisen_parameter": 0.0, "slope_cm-1_per_GPa": -0.2, "kinetic_energy_and_motion": "Br 76%, Re 24%"}, {"frequency_cm-1": 123, "symmetry": "A1u", "allowed_in": "neither Raman nor infrared", "gruneisen_parameter": 0.5, "slope_cm-1_per_GPa": 4.4, "kinetic_energy_and_motion": "Br 88%"}, {"frequency_cm-1": 125, "symmetry": "Eu", "allowed_in": "infrared", "gruneisen_parameter": 0.5, "slope_cm-1_per_GPa": 4.5, "kinetic_energy_and_motion": "Br 85%"}, {"frequency_cm-1": 132, "symmetry": "Eu", "allowed_in": "infrared", "gruneisen_parameter": 0.3, "slope_cm-1_per_GPa": 3.3, "kinetic_energy_and_motion": "Br 87%"}, {"frequency_cm-1": 132, "symmetry": "Eg", "allowed_in": "Raman", "gruneisen_parameter": 0.0, "slope_cm-1_per_GPa": -0.2, "kinetic_energy_and_motion": "Br 58%, Re 42%"}, {"frequency_cm-1": 141, "symmetry": "Eg", "allowed_in": "Raman", "gruneisen_parameter": 0.5, "slope_cm-1_per_GPa": 5.2, "kinetic_energy_and_motion": "Br 86%; stretches Re–Br"}, {"frequency_cm-1": 146, "symmetry": "Eu", "allowed_in": "infrared", "gruneisen_parameter": 0.2, "slope_cm-1_per_GPa": 2.6, "kinetic_energy_and_motion": "Br 84%, Re 16%"}, {"frequency_cm-1": 148, "symmetry": "A2u", "allowed_in": "infrared", "gruneisen_parameter": 0.5, "slope_cm-1_per_GPa": 5.4, "kinetic_energy_and_motion": "Br 99%; stretches Re–Br"}, {"frequency_cm-1": 152, "symmetry": "Eg", "allowed_in": "Raman", "gruneisen_parameter": 0.3, "slope_cm-1_per_GPa": 3.2, "kinetic_energy_and_motion": "Br 94%"}, {"frequency_cm-1": 170, "symmetry": "A1g", "allowed_in": "Raman", "gruneisen_parameter": 0.37, "slope_cm-1_per_GPa": 5.0, "kinetic_energy_and_motion": "Br 100%; stretches Re–Br"}, {"frequency_cm-1": 180, "symmetry": "Eg", "allowed_in": "Raman", "gruneisen_parameter": 0.13, "slope_cm-1_per_GPa": 1.8, "kinetic_energy_and_motion": "Br 64%, Re 36%"}, {"frequency_cm-1": 181, "symmetry": "A1u", "allowed_in": "neither Raman nor infrared", "gruneisen_parameter": 0.1, "slope_cm-1_per_GPa": 1.4, "kinetic_energy_and_motion": "Re 70%, Br 30%; stretches Re–Br"}, {"frequency_cm-1": 183, "symmetry": "A2g", "allowed_in": "neither Raman nor infrared", "gruneisen_parameter": 0.13, "slope_cm-1_per_GPa": 1.9, "kinetic_energy_and_motion": "Re 71%, Br 29%; stretches Re–Br"}, {"frequency_cm-1": 185, "symmetry": "Eu", "allowed_in": "infrared", "gruneisen_parameter": 0.26, "slope_cm-1_per_GPa": 3.9, "kinetic_energy_and_motion": "Br 54%, Re 46%"}, {"frequency_cm-1": 200, "symmetry": "A1g", "allowed_in": "Raman", "gruneisen_parameter": 0.15, "slope_cm-1_per_GPa": 2.4, "kinetic_energy_and_motion": "Br 98%; stretches Re–Br"}, {"frequency_cm-1": 202, "symmetry": "A2u", "allowed_in": "infrared", "gruneisen_parameter": 0.4, "slope_cm-1_per_GPa": 6.3, "kinetic_energy_and_motion": "Br 90%; stretches Re–Br"}, {"frequency_cm-1": 210, "symmetry": "Eu", "allowed_in": "infrared", "gruneisen_parameter": 0.38, "slope_cm-1_per_GPa": 6.3, "kinetic_energy_and_motion": "Br 77%, Re 23%; stretches Re–Br"}, {"frequency_cm-1": 214, "symmetry": "Eg", "allowed_in": "Raman", "gruneisen_parameter": 0.19, "slope_cm-1_per_GPa": 3.3, "kinetic_energy_and_motion": "Br 75%, Re 25%; stretches Re–Br"}, {"frequency_cm-1": 218, "symmetry": "A2u", "allowed_in": "infrared", "gruneisen_parameter": 0.29, "slope_cm-1_per_GPa": 4.9, "kinetic_energy_and_motion": "Br 97%; stretches Re–Br"}, {"frequency_cm-1": 220, "symmetry": "A1g", "allowed_in": "Raman", "gruneisen_parameter": 0.32, "slope_cm-1_per_GPa": 5.6, "kinetic_energy_and_motion": "Br 98%; stretches Re–Br"}, {"frequency_cm-1": 242, "symmetry": "A2u", "allowed_in": "infrared", "gruneisen_parameter": 0.08, "slope_cm-1_per_GPa": 1.4, "kinetic_energy_and_motion": "Br 56%, Re 44%; stretches Re–Br"}, {"frequency_cm-1": 253, "symmetry": "Eg", "allowed_in": "Raman", "gruneisen_parameter": 0.07, "slope_cm-1_per_GPa": 1.4, "kinetic_energy_and_motion": "Br 55%, Re 45%; stretches Re–Br"}, {"frequency_cm-1": 253, "symmetry": "A1g", "allowed_in": "Raman", "gruneisen_parameter": 0.04, "slope_cm-1_per_GPa": 0.7, "kinetic_energy_and_motion": "Br 63%, Re 37%; stretches Re–Br"}, {"frequency_cm-1": 257, "symmetry": "Eu", "allowed_in": "infrared", "gruneisen_parameter": 0.06, "slope_cm-1_per_GPa": 1.2, "kinetic_energy_and_motion": "Br 53%, Re 47%; stretches Re–Br"}, {"frequency_cm-1": 261, "symmetry": "Eg", "allowed_in": "Raman", "gruneisen_parameter": 0.16, "slope_cm-1_per_GPa": 3.4, "kinetic_energy_and_motion": "Re 59%, Br 41%; stretches Re–Br"}, {"frequency_cm-1": 264, "symmetry": "Eu", "allowed_in": "infrared", "gruneisen_parameter": 0.18, "slope_cm-1_per_GPa": 3.8, "kinetic_energy_and_motion": "Re 62%, Br 38%; stretches Re–Br"}, {"frequency_cm-1": 269, "symmetry": "A1g", "allowed_in": "Raman", "gruneisen_parameter": 0.11, "slope_cm-1_per_GPa": 2.4, "kinetic_energy_and_motion": "Re 95%"}, {"frequency_cm-1": 277, "symmetry": "A2u", "allowed_in": "infrared", "gruneisen_parameter": 0.09, "slope_cm-1_per_GPa": 2.0, "kinetic_energy_and_motion": "Re 88%; stretches Re–Br"}], "bulk_modulus_GPa": 13, "percent_change_of_axes_for_1_percent_of_volume": {"a": 0.08, "c": 0.85}}, "ground_state": {"method": "r²SCAN+rVV10", "program": "dft", "energy_above_hull_meV_per_atom": 0, "magnetic_order": "none"}, "notes_on_the_results": {"notes": ["A separate calculation of its harmonic spectrum, by frozen waves, found no imaginary mode at its own wavevectors.", "The remaining notes are on the crystal's structure and ground state.", "At its size, the gap in r²SCAN+rVV10 is typically 20 to 40% too narrow, by our tests, and can be under half the real one."]}, "run_times": {"this_property": ["r²SCAN+rVV10 relaxation in a fixed cell, 5 runs (24 atoms, 4×4×4 k-mesh): from 14 s (1 step) to 33 s (5 steps) on 16 vCPUs (AMD EPYC), summing to 1.9 min.", "r²SCAN+rVV10 finite-difference Γ-point phonons with their ground state, 4 runs (24 atoms): from 3.2 min (50 k-points) to 18 min (175 k-points) on 16 vCPUs (Intel Xeon), summing to 53 min.", "Together these used 15 vCPU-hours."]}}